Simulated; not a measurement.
{"formula": "CsKSiSeS2", "space_group": "C2/m", "property": "effective masses", "method": {"name": "r²SCAN+rVV10 without spin–orbit coupling or phonons, as the bare bands' conductivity masses, averaged over each edge's carriers at 300 K", "program": "The DFT code and BoltzTraP2 26.3.1", "known_error": "In our tests against HSE06 with spin–orbit coupling, r²SCAN's mean masses were 8% off for the electrons of 12 semiconductors and 13% off for the holes of nine, which were mostly too light."}, "notes": ["A carrier's mass is the harmonic mean over directions.", "The distance to the next band is the least at one k-point, among the states within 0.1 eV of the edge.", "Coordinates of k are in the reciprocal axes of the conventional cell.", "The remaining notes are on the crystal's structure and ground state.", "The gap in r²SCAN+rVV10 is typically 20 to 30% too narrow, by our tests."], "structure": {"cell": {"a": 13.539, "b": 6.922, "c": 9.914, "beta": 127.87}, "sites": [["Cs", "4i", 0.2101, 0, 0.8282], ["K", "4i", 0.423, 0, 0.637], ["Si", "4i", 0.1198, 0, 0.1813], ["Se", "4i", 0.1173, 0, 0.4027], ["S", "4g", 0, 0.2331, 0], ["S", "4i", 0.2962, 0, 0.2418]], "relaxed_in": "r²SCAN+rVV10", "starting_structure": "a calculated one from the Open Quantum Materials Database"}, "values": {"electron_mass_mₑ": 1.1, "electron_masses_by_direction_mₑ": {"at 17° from [101]": 0.69, "along b": 0.86, "at 5° from [10−1]": 4.1}, "electron_density_of_states_mass_mₑ": 1.3, "effective_density_of_conduction_states_at_300_K_per_cm3": 3.8e+19, "conduction_bottom_at": "zone-boundary point k = (1, 0, −0.5)", "distance_to_the_next_conduction_band_eV": 0.7, "hole_mass_mₑ": 2.7, "hole_masses_by_direction_mₑ": {"normal to the ab plane": 1.8, "along b": 2.7, "along a": 5.7}, "hole_density_of_states_mass_mₑ": 2.7, "effective_density_of_valence_states_at_300_K_per_cm3": 1.1e+20, "valence_top_at": "zone-boundary point k = (1, 0, 0)", "distance_to_the_next_valence_band_eV": 0.03}, "ground_state": {"method": "r²SCAN+rVV10", "program": "dft", "energy_above_hull_meV_per_atom": 2, "magnetic_order": "none"}, "run_times": {"this_property": ["r²SCAN+rVV10 single point with band energies, 5 runs (12 atoms, 36 k-points): from 9 s (bands at 46 k-points) to 28 s (bands at 320 k-points) on 16 vCPUs (Intel Xeon), summing to 92 s.", "BoltzTraP2, band interpolation and Boltzmann transport (12 atoms, 5 bands, 562 irreducible k-points): 4 s on 4 vCPUs (AMD EPYC).", "Together these used 25 vCPU-minutes."]}}